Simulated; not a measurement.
{"series": "A surface atom desorbs with its end groups (the surface: bare GaSb(110); the earlier steps: 1 × X₂ on one Ga; what leaves with it: X; the atom: Ga)", "what_changes": "the halogen X", "about": "These values are gathered from the members' own records, and the series may have further members that aren't given here. A pair of members is compared in the methods that have both. The methods disagree on it if two put it in opposite orders, each by more than any stated margin, and it's otherwise too close to tell if one is within that margin. Signs are counted likewise. A percentage is null where the mean size is within the margin. Agreement between methods doesn't show that they're right.", "quantities": [{"quantity": "the largest rise on the whole way from the reactants to the products, any desorption included, in eV", "methods_and_checks": ["Plane-wave PAW DFT on slabs in the DFT code, with no zero-point terms. A learned potential proposed the structures, r²SCAN+rVV10 converged them, and any other method is a single point on those. This sort of step hasn't been checked against measurements. Where 17 saddles from the same search were set against experiments, mostly for small molecules on silicon and metals, r²SCAN+rVV10's energy from the gas was off by 0.38 eV on average (70% of their mean size), and too low in 16. RPBE has no dispersion term, so can put a state that dispersion binds, as it does a large adsorbed molecule, far too high. The methods' agreement is therefore also counted without it."], "members": [{"member": "F", "r²SCAN+rVV10": 1.88, "HSE06-D3(BJ)": 2.01, "rev-vdW-DF2": 1.26, "RPBE": 1.36}, {"member": "Cl", "r²SCAN+rVV10": 2.04, "HSE06-D3(BJ)": 2.24, "rev-vdW-DF2": 1.41, "RPBE": 1.36}, {"member": "Br", "r²SCAN+rVV10": 2.07, "HSE06-D3(BJ)": 2.31, "rev-vdW-DF2": 1.43, "RPBE": 1.33}], "agreement": {"margin": 0.03, "all methods but RPBE": {"on_each_member's_sign": {"agree": 3, "disagree": 0}, "on_each_pair's_order": {"agree": 2, "disagree": 0, "too_close_to_tell": 1}}, "all methods": {"on_each_member's_sign": {"agree": 3, "disagree": 0}, "on_each_pair's_order": {"agree": 0, "disagree": 0, "too_close_to_tell": 3}}, "HSE06-D3(BJ) against r²SCAN+rVV10": {"on_each_member's_sign": {"agree": 3, "disagree": 0}, "on_each_pair's_order": {"agree": 2, "disagree": 0, "too_close_to_tell": 1}, "mean_difference": 0.19, "mean_absolute_difference_as_percent_of_the_mean_size": 9.5, "mean_absolute_difference_in_changes_between_members_as_percent_of_their_mean_size": 57.9}, "rev-vdW-DF2 against r²SCAN+rVV10": {"on_each_member's_sign": {"agree": 3, "disagree": 0}, "on_each_pair's_order": {"agree": 2, "disagree": 0, "too_close_to_tell": 1}, "mean_difference": -0.63, "mean_absolute_difference_as_percent_of_the_mean_size": 31.6, "mean_absolute_difference_in_changes_between_members_as_percent_of_their_mean_size": 10.5}, "RPBE against r²SCAN+rVV10": {"on_each_member's_sign": {"agree": 3, "disagree": 0}, "on_each_pair's_order": {"agree": 0, "disagree": 0, "too_close_to_tell": 3}, "mean_difference": -0.647, "mean_absolute_difference_as_percent_of_the_mean_size": 32.4, "mean_absolute_difference_in_changes_between_members_as_percent_of_their_mean_size": 115.8}}}, {"quantity": "the reaction energy, in eV", "methods_and_checks": ["Plane-wave PAW DFT on slabs in the DFT code, with no zero-point terms. A learned potential proposed the structures, r²SCAN+rVV10 converged them, and any other method is a single point on those. This sort of step hasn't been checked against measurements. Where 17 saddles from the same search were set against experiments, mostly for small molecules on silicon and metals, r²SCAN+rVV10's energy from the gas was off by 0.38 eV on average (70% of their mean size), and too low in 16. RPBE has no dispersion term, so can put a state that dispersion binds, as it does a large adsorbed molecule, far too high. The methods' agreement is therefore also counted without it."], "members": [{"member": "F", "r²SCAN+rVV10": 1.88, "HSE06-D3(BJ)": 2.01, "rev-vdW-DF2": 1.23, "RPBE": 0.85}, {"member": "Cl", "r²SCAN+rVV10": 2.04, "HSE06-D3(BJ)": 2.24, "rev-vdW-DF2": 1.41, "RPBE": 0.89}, {"member": "Br", "r²SCAN+rVV10": 2.07, "HSE06-D3(BJ)": 2.31, "rev-vdW-DF2": 1.43, "RPBE": 0.87}], "agreement": {"margin": 0.03, "all methods but RPBE": {"on_each_member's_sign": {"agree": 3, "disagree": 0}, "on_each_pair's_order": {"agree": 2, "disagree": 0, "too_close_to_tell": 1}}, "all methods": {"on_each_member's_sign": {"agree": 3, "disagree": 0}, "on_each_pair's_order": {"agree": 1, "disagree": 0, "too_close_to_tell": 2}}, "HSE06-D3(BJ) against r²SCAN+rVV10": {"on_each_member's_sign": {"agree": 3, "disagree": 0}, "on_each_pair's_order": {"agree": 2, "disagree": 0, "too_close_to_tell": 1}, "mean_difference": 0.19, "mean_absolute_difference_as_percent_of_the_mean_size": 9.5, "mean_absolute_difference_in_changes_between_members_as_percent_of_their_mean_size": 57.9}, "rev-vdW-DF2 against r²SCAN+rVV10": {"on_each_member's_sign": {"agree": 3, "disagree": 0}, "on_each_pair's_order": {"agree": 2, "disagree": 0, "too_close_to_tell": 1}, "mean_difference": -0.64, "mean_absolute_difference_as_percent_of_the_mean_size": 32.1, "mean_absolute_difference_in_changes_between_members_as_percent_of_their_mean_size": 10.5}, "RPBE against r²SCAN+rVV10": {"on_each_member's_sign": {"agree": 3, "disagree": 0}, "on_each_pair's_order": {"agree": 1, "disagree": 0, "too_close_to_tell": 2}, "mean_difference": -1.13, "mean_absolute_difference_as_percent_of_the_mean_size": 56.4, "mean_absolute_difference_in_changes_between_members_as_percent_of_their_mean_size": 89.5}}}]}